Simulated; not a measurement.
{"formula": "Pt2AlCrO8", "space_group": "Immm", "property": "lattice thermal conductivity", "of": {"temperature_K": 600}, "method": {"name": "the phonons' Boltzmann equation with three-phonon, four-phonon and isotope scattering but none by electrons or spins, and wave-like tunnelling between branches, on forces from r²SCAN", "program": "The DFT code, phono3py 4.13 and FourPhonon 1.3, with our own scripts for the force constants", "known_error": "In our test on six metals, against the lattice's part in published calculations that have the electrons' scattering, three came within 15% and three were about 2 to 4 times too high, and four carbides and nitrides that we checked for their high values were 4 to 9 times too high."}, "notes": ["The conductivity is a mean over directions, for the perfect lattice as it is at 0 K, whether or not that survives to this temperature.", "The force constants were fitted to the forces in 118 randomly displaced supercells, without the long-range forces of Born charges, which need a gap.", "The forces are those of the ferromagnetic state that was calculated, at 0 K. Heat that the spins carry is left out, and so is their scattering of phonons. That scattering would lower the lattice's part, above all where the spins are disordered.", "In r²SCAN the crystal has no gap, or one of under 0.1 eV. Heat that electrons carry, which is most of a good metal's, is left out, and so is their scattering of phonons. In our test, InAs, InSb and black phosphorus, whose calculated gaps are under 0.1 eV, came within 13% of their measured conductivities. Cu, TiC and θ-TaN came within 15% of the lattice's part in published calculations that have that scattering, but W was 4 times as high. Al was about 2 to 3.5 times as high as published even without it. TiN, HfN, TaC and NbC, which were checked for their high values, were 4 to 9 times as high as published lattice parts.", "The strongest bonds set the cubic forces' share, which says little of a loosely held atom.", "The carriers' medians are weighted by the heat that each mode carries, and that of the free path needn't be the product of the other two. These medians follow whichever modes still carry the heat, so more scattering can raise them.", "The carriers' speed along a direction is only its part that way, and the figures that name no direction are of the mean.", "Branches are counted from the lowest at each wavevector.", "The phonons' mesh has 686 wavevectors, and a listed mode's share of the heat is that of all its equivalent wavevectors together. The modes nearest Γ also stand for the longer waves that the mesh misses, so their shares, and those of the lowest frequencies, depend on the mesh.", "Tunnelling between branches is in the conductivity, and is left out of the shares of the heat and of the medians.", "The grains' walls are taken to scatter every phonon. The values by axis within one grain include tunnelling.", "The crystal is taken as perfectly ordered, and any mixing of its elements on one kind of site, as in a solid solution, would usually lower the conductivity, and greatly if their masses differ widely.", "An element's sites are numbered in the order in which the structure lists them.", "The heat capacity and the diffusivity too are the vibrations' alone.", "The supercells' electrons are smeared by 0.2 eV, which weakens any anomaly that comes from the Fermi surface.", "Wavevectors q are in the reciprocal axes of the conventional cell.", "The values leave out spin–orbit coupling.", "The remaining notes are on the crystal's structure and ground state.", "Without a U, r²SCAN can turn an insulating oxide or halide with moments into a metal.", "r²SCAN can give a metal moments that are too large, or that the real one lacks, and can choose the wrong order."], "caution": "Some of these results are doubtful; see the notes after them.", "structure": {"cell": {"a": 6.036, "b": 6.28, "c": 6.328}, "sites": [["Pt", "4e", 0.2486, 0, 0], ["Al", "2c", 0.5, 0.5, 0], ["Cr", "2d", 0.5, 0, 0.5], ["O", "4i", 0, 0, 0.2017], ["O", "4j", 0.5, 0, 0.2013], ["O", "8n", 0.2505, 0.3131, 0]], "relaxed_in": "r²SCAN", "starting_structure": "a calculated one, made by putting other elements into a structure from the Materials Project or the Crystallography Open Database and relaxing it with the learned potential PET-OMat"}, "values": {"conductivity_W_per_m_K": 20, "conductivity_by_axis_W_per_m_K": {"a": 30, "b": 17, "c": 12}, "isotopically_pure_conductivity_W_per_m_K": 20, "conductivity_in_100_nm_grains_W_per_m_K": 13, "conductivity_by_axis_within_one_100_nm_grain_W_per_m_K": {"a": 20, "b": 10, "c": 7.5}, "frequency_below_which_heat_is_carried_in_100_nm_grains_cm-1": {"50%": 131, "90%": 262}, "percent_of_heat_by_the_lowest_three_branches_in_100_nm_grains": 61, "lattice_thermal_diffusivity_mm2_per_s": 5.3, "isochoric_heat_capacity_MJ_per_m3_K": 3.73, "heat_carriers": {"median_free_path_nm": 38, "median_speed_km_per_s": 3.8, "median_lifetime_ps": 10, "percent_of_heat_capacity_that_carries_half_the_heat": 1.7}, "heat_carriers_along_the_best_direction": {"median_speed_km_per_s": 3.3, "median_lifetime_ps": 8.6, "percent_of_heat_capacity_that_carries_half_the_heat": 1.5}, "heat_carriers_along_the_worst_direction": {"median_speed_km_per_s": 2.4, "median_lifetime_ps": 9.6, "percent_of_heat_capacity_that_carries_half_the_heat": 0.57}, "frequency_below_which_heat_is_carried_cm-1": {"50%": 108, "90%": 230}, "percent_of_heat_by_frequency_cm-1": {"0 to 50": 14, "50 to 100": 33, "100 to 150": 24, "150 to 200": 14, "200 to 250": 8, "250 to 300": 3, "over 300": 5}, "percent_of_heat_by_branch": {"1": 30, "2": 21, "3": 21, "4": 3, "5": 8, "6": 5, "7 to 36": 11}, "modes_that_carry_the_most_heat": [{"branch": 3, "at": "q = (1/7, 0, 0)", "equivalent_wavevectors": 2, "frequency_cm-1": 62, "speed_km_per_s": 7.7, "lifetime_ps": 50, "percent_of_heat": 3.0}, {"branch": 3, "at": "q = (0, 1/7, 1/7)", "equivalent_wavevectors": 4, "frequency_cm-1": 66, "speed_km_per_s": 6.7, "lifetime_ps": 26, "percent_of_heat": 2.0}, {"branch": 2, "at": "q = (1/7, 1/7, 0)", "equivalent_wavevectors": 4, "frequency_cm-1": 55, "speed_km_per_s": 4.8, "lifetime_ps": 48, "percent_of_heat": 1.8}, {"branch": 2, "at": "q = (0, 0, 1/7)", "equivalent_wavevectors": 2, "frequency_cm-1": 34, "speed_km_per_s": 4.3, "lifetime_ps": 100, "percent_of_heat": 1.8}, {"branch": 3, "at": "q = (1/7, 1/7, 1/7)", "equivalent_wavevectors": 8, "frequency_cm-1": 90, "speed_km_per_s": 6.6, "lifetime_ps": 12, "percent_of_heat": 1.6}, {"branch": 1, "at": "q = (1/7, 1/7, 0)", "equivalent_wavevectors": 4, "frequency_cm-1": 40, "speed_km_per_s": 4.3, "lifetime_ps": 51, "percent_of_heat": 1.5}, {"branch": 2, "at": "q = (1/7, 0, 0)", "equivalent_wavevectors": 2, "frequency_cm-1": 36, "speed_km_per_s": 4.5, "lifetime_ps": 73, "percent_of_heat": 1.5}, {"branch": 1, "at": "q = (0, 1/7, 0)", "equivalent_wavevectors": 2, "frequency_cm-1": 17, "speed_km_per_s": 2.4, "lifetime_ps": 280, "percent_of_heat": 1.5}], "heat_capacity_weighted_anharmonic_linewidth_percent_of_frequency": 1.6, "cubic_forces_at_classical_thermal_displacements_percent_of_harmonic": 16, "four_phonon_percent_of_heat_carrying_phonons_scattering": 5, "tunnelling_percent_of_conductivity": 2}, "ground_state": {"method": "r²SCAN", "program": "dft", "energy_above_hull_meV_per_atom": 18, "magnetic_order": "ferromagnetic", "kind_of_order_is_decided_in_this_method": false}, "notes_on_the_results": {"notes": ["Its phonons live so long that scattering by electrons, which is left out, may well dominate. So the conductivity may be several times too high, and fall too fast with temperature.", "The conductivity would be 5% higher without four-phonon scattering, and unchanged in the relaxation-time approximation.", "Our own correction for the longest sound waves, which phono3py's mesh samples poorly, gives 10% of the conductivity.", "By the fitted force constants, the lowest optical mode at Γ is 149 cm⁻¹, with 100% of its kinetic energy on O (40% on O3 and 33% on O1); and the lowest mode of the waves that double the cell, at the zone-boundary point q = (0, 0, 1), is 93 cm⁻¹, moving the atoms mostly along b, with 74% of its kinetic energy on Pt and 15% on O. A mode can be low because its atoms are heavy, so these shares needn't show which atom is held most loosely.", "A separate calculation of its harmonic spectrum, by frozen waves, found no imaginary mode at its own wavevectors.", "The remaining notes are on the crystal's structure and ground state.", "The magnetic order is undecided, since the lowest states are too close to rank with confidence."]}, "run_times": {"this_property": ["Drawing of randomly displaced supercells: 2 s on 4 vCPUs (AMD EPYC).", "r²SCAN single point, 122 runs (spin-polarised): from 23 s (36 atoms, 45 k-points) to 2.2 min (60 atoms, 96 k-points) on 16 vCPUs (AMD EPYC), summing to 1.7 h.", "phono3py and FourPhonon, phonon Boltzmann transport with three-phonon scattering and randomly sampled four-phonon processes, after a fit of force constants to given forces (12 atoms, 686 three-phonon q-points): 4.5 min on 16 vCPUs (AMD EPYC).", "Together these used 28 vCPU-hours."]}}